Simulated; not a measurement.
{"formula": "V3Pt", "space_group": "Pm-3n", "property": "a calculation that gave no result", "of": {"calculation": "a slab", "settings": {"faces": 3, "most_electrons": 2100, "hybrid_electrons": 1200, "states": true, "thickness": 12, "hybrid": false}, "face": "(1 0 0)", "cut": "2 of 3"}, "method": {"name": "a slab, for the crystal as relaxed in r²SCAN", "program": "dft"}, "notes": ["The remaining notes are on the crystal's structure and ground state.", "r²SCAN can give a metal moments that are too large, or that the real one lacks, and can choose the wrong order."], "structure": {"cell": {"a": 4.794}, "sites": [["V", "6c", 0.25, 0, 0.5], ["Pt", "2a", 0, 0, 0]], "relaxed_in": "r²SCAN", "starting_structure": "a measured one from the Crystallography Open Database"}, "ground_state": {"method": "r²SCAN", "program": "dft", "energy_above_hull_meV_per_atom": 0, "magnetic_order": "antiferromagnetic"}, "notes_on_the_results": {"notes": ["The slab of (1 0 0) gave no values. A run needed more time or memory than it was given."]}, "run_times": {"this_calculation": ["The learned potential PET-OMat, first guess at the structure, which DFT may not use (8 atoms): 8 s on 4 vCPUs (Intel Xeon).", "The learned potential PET-OMat, screening and relaxations of candidate slabs, 3 runs (at most 96 atoms): from 35 s (1 face) to 76 s (8 faces) on 16 vCPUs, summing to 2.6 min.", "r²SCAN relaxation in a fixed cell, with its SCF unconverged, 4 runs (spin-polarised, cell with vacuum): from 24 min (32 atoms, 36 k-points) to 4.8 h (64 atoms, 24 k-points) on 16 vCPUs, summing to 6.8 h.", "r²SCAN relaxation in a fixed cell, 2 runs (spin-polarised, cell with vacuum): 86 min (32 atoms, 36 k-points, 5 steps) and 2.1 h (24 atoms, 64 k-points, 9 steps) on 32 vCPUs (Intel Xeon).", "r²SCAN relaxation in a fixed cell, 4 runs (spin-polarised, cell with vacuum): from 31 min (24 atoms, 48 k-points, 7 steps) to 2.8 h (48 atoms, 32 k-points, 7 steps) on 16 vCPUs, summing to 6.3 h.", "r²SCAN single point, 10 runs (spin-polarised): from 2.0 min (8 atoms, 2,016 k-points) to 2.1 h (48 atoms, 48 k-points, cell with vacuum) on 16 vCPUs (AMD EPYC), summing to 3.8 h.", "r²SCAN single point, with its SCF unconverged, 2 runs (48 atoms, 72 k-points, spin-polarised, cell with vacuum): 66 to 89 min each on 32 vCPUs (AMD EPYC).", "r²SCAN single point, out of memory (48 atoms, 72 k-points, spin-polarised, cell with vacuum): 6 s on 32 vCPUs (AMD EPYC).", "r²SCAN relaxation in a fixed cell, out of memory (64 atoms, 24 k-points, spin-polarised, cell with vacuum): 4 s on 32 vCPUs (AMD EPYC).", "Together these used 469 vCPU-hours."]}}